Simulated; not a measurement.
{"material": "an amorphous solid of 62.5% Si₃N₄, 37.5% AlN by moles", "nominal_atomic_percent": {"Al": 7.32, "N": 56.1, "Si": 36.59}, "how_its_cells_were_made": "The learned potential PET-MAD-S 1.6 cooled 6 melts of about 98 atoms (starting temperature 3700 to 4100 K) at 80 to 91 K/ps, with its pressure corrected to DFT's, to 45% of their starting temperature, and then to 300 K in a few ps. VASP, in r²SCAN+rVV10 without spin, then relaxed each glass's atoms and volume at 0 K. Springs kept the hot anions from pairing. So fast a quench leaves more disorder than a real glass has, and the composition may really crystallise or unmix.", "cell": "Number 4 of 6. One cell's values scatter about the glass's.", "atoms_in_the_cell": {"Al": 7, "N": 55, "Si": 36}, "structure": {"method": "A learned potential's quench, last relaxed in r²SCAN+rVV10 by our DFT code.", "cubic_cell_side_angstrom": 10.223, "positions_angstrom": {"Al": [[9.47, 9.07, 3.2], [8.98, 6.2, 4.98], [2.22, 8.12, 1.82], [0.17, 3.93, 6.78], [8.14, 5.51, 8.41], [4.13, 0.33, 1.22], [6.75, 7.51, 4.66]], "N": [[5.33, 7.91, 8.95], [7.7, 1.73, 8.74], [6.22, 0.73, 4.99], [8.46, 3.83, 6.84], [8.05, 7.34, 8.88], [3.71, 2.53, 4.37], [1.1, 0.21, 9.61], [1.1, 5.17, 7.74], [1.75, 7.48, 6.32], [1.0, 3.38, 5.24], [0.25, 9.29, 4.79], [5.46, 10.19, 9.96], [5.25, 5.53, 0.14], [5.31, 0.87, 2.52], [3.75, 8.78, 1.11], [5.35, 3.1, 9.15], [4.45, 7.2, 5.45], [2.65, 5.1, 4.68], [1.79, 6.44, 1.23], [0.32, 4.69, 0.29], [7.56, 8.54, 5.95], [2.84, 4.17, 9.88], [8.71, 0.97, 6.24], [6.36, 3.14, 3.65], [9.29, 6.54, 6.79], [5.07, 5.83, 3.07], [8.46, 7.45, 3.67], [2.77, 7.72, 3.62], [0.6, 7.5, 9.13], [7.14, 2.13, 0.99], [3.69, 6.06, 7.98], [6.51, 9.98, 7.69], [6.5, 7.75, 1.13], [1.39, 0.67, 6.82], [3.16, 3.44, 7.17], [9.86, 1.84, 0.96], [0.66, 9.36, 1.87], [1.92, 3.83, 2.46], [7.36, 5.3, 2.21], [0.01, 2.59, 8.33], [3.54, 8.91, 7.52], [8.2, 4.13, 9.68], [5.71, 8.69, 3.7], [7.11, 5.51, 5.04], [5.73, 3.12, 6.32], [4.53, 3.2, 1.62], [9.95, 5.37, 3.6], [6.44, 5.46, 7.74], [9.19, 7.01, 1.07], [3.07, 9.74, 5.04], [9.65, 9.19, 7.59], [2.58, 1.3, 1.62], [8.41, 9.67, 10.18], [8.07, 0.07, 2.76], [4.15, 1.0, 7.59]], "Si": [[6.43, 10.19, 3.41], [2.65, 4.74, 8.23], [10.11, 10.15, 6.21], [4.47, 3.98, 0.12], [1.76, 8.53, 4.92], [9.67, 3.32, 10.08], [5.44, 2.27, 4.83], [8.62, 2.21, 7.42], [7.0, 2.94, 9.68], [1.14, 4.48, 3.89], [5.27, 6.25, 8.71], [8.41, 7.98, 7.32], [0.67, 6.8, 7.48], [5.98, 6.16, 1.57], [3.04, 0.09, 6.66], [6.83, 4.47, 6.45], [3.42, 7.34, 6.87], [1.87, 4.74, 1.01], [0.38, 6.46, 0.28], [3.72, 6.25, 4.11], [7.2, 10.21, 6.17], [4.93, 9.57, 8.26], [8.81, 6.2, 2.53], [6.47, 4.83, 3.59], [2.74, 3.53, 5.46], [3.15, 2.62, 2.6], [8.4, 0.95, 1.33], [7.07, 0.21, 9.19], [4.2, 8.63, 4.4], [1.11, 1.3, 8.33], [5.17, 8.48, 0.29], [5.93, 2.39, 2.16], [7.96, 7.9, 0.24], [4.65, 2.63, 7.61], [1.05, 0.65, 1.15], [10.2, 9.13, 9.2]]}}, "density": {"method": "The volume that VASP's r²SCAN+rVV10 gave after the learned potential's quench.", "known_error": "It was 4% from the measured density (root mean square) in 45 oxide glasses and dense films.", "g_per_cm3": 3.06}, "thermal_conductivity": {"method": "Calculated by the harmonic theory of Allen and Feldman, in r²SCAN+rVV10 without spin, by our plane-wave PAW DFT code. That relaxed the cell's atoms again at its volume, to 0.003 eV/Å, and found its force constants by perturbation theory, at 500 eV and Γ. They were interpolated to 4×4×4 wavevectors, with the long-ranged forces of the Born charges. A mode's diffusivity sums its couplings to the others by the heat flux, and we gave that sum's delta function a Gaussian's standard deviation of 1.9 meV, which is four spacings of the lower half of the modes. The modes have Bose–Einstein statistics, and the structure is frozen at every temperature. Anharmonicity, the long free paths of sound waves, any electrons' heat and a film's interfaces are left out.", "known_error": "It usually reads low, and it failed its check on films. For about 55 bulk oxide glasses at room temperature, it gave a median 0.8 of the measured value, and 0.65 to 1.1 for eight in ten. About a quarter of those were measured as diffusivities, which we multiplied by our own heat capacities. For 19 oxide and nitride films the median was 0.8 too, but that range was 0.5 to 1.6, and it predicted the changes between one laboratory's films no better than assuming none. In–Zn and In–Ga–Zn oxides read 0.45 to 0.75, and no oxide of Hf or Zr could be checked. Other temperatures are nearly unchecked, and the cold values can be much lower still, as Si₃N₄'s was at 100 K.", "cautions": ["Some of these results are doubtful; see the notes after them."], "at_300_k_w_per_m_k": 1.47, "along_x_y_and_z_at_300_k_w_per_m_k": [1.49, 1.42, 1.49], "by_temperature_w_per_m_k": {"100 K": 0.514, "150 K": 0.853, "200 K": 1.12, "250 K": 1.32, "300 K": 1.47, "400 K": 1.66, "500 K": 1.78, "600 K": 1.86}, "notes_on_the_results": {"cautions": ["In this cell, halving or doubling the Gaussian changes the value at 100 K by 20%."]}}, "dielectric_response": {"method": "Perturbation theory in r²SCAN+rVV10 by our DFT code, on a shifted 2×2×2 mesh, with the ions' part from the harmonic modes at Γ. One soft mode can dominate that part in a cell.", "known_error": "These weren't themselves checked against measurements. In 356 oxide cells both constants were a median 2% above those of a method in VASP, whose static constant erred by about 25% against measured oxides. That one was 1.6 to 1.8 times too high for five of nine films with much La or Zr, and only 0.4 to 0.6 of the four highest measured constants, those of Nb₂O₅, SrTa₂O₆, LaLuO₃ and a bismuth borate.", "electronic_dielectric_constant": 4.26, "static_dielectric_constant": 9.11, "mean_born_charges_e": {"Al": 2.85, "N": -2.49, "Si": 3.25}}, "run_times": ["r²SCAN+rVV10 relaxation, perturbation theory with a field and Allen–Feldman sums in our DFT code (98 atoms): 375 s on 16 vCPUs (AMD EPYC)."]}